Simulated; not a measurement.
{"formula": "Tl3TaSe4", "space_group": "I-43m", "property": "large polarons", "method": {"name": "r²SCAN+rVV10, by Fröhlich's model and Feynman's solution of it, from the band masses, the Born charges and the vibrations at Γ, with the response to a field in r²SCAN", "program": "dft", "known_error": "In our tests on six simple semiconductors and halides, the electrons' coupling lay within 20% of the value that follows from measurements in five (listed by Devreese, arXiv:cond-mat/0004497) and was half of it in CuCl (whose measured phonon we took from memory), and holes, edges of d or f bands and compounds of Pb, Bi or Po weren't tested."}, "notes": ["Spin–orbit coupling is left out. Where an edge is made of the levels of Tl or Ta or Se, other than s levels, it can change that carrier's mass severalfold, and the other values change with the mass.", "Masses are in electron masses, at the polar phonons' energy from each band edge, and α is the Fröhlich coupling. The model leaves out short-range forces, which can trap a carrier whatever its α.", "The remaining notes are on the crystal's structure and ground state.", "The gap in r²SCAN+rVV10 is typically 20 to 30% too narrow, by our tests.", "With spin–orbit coupling a gap in r²SCAN+rVV10 is usually too narrow, so it needn't be nearer the real one than the gap without."], "structure": {"cell": {"a": 7.873}, "sites": [["Tl", "6b", 0, 0.5, 0.5], ["Ta", "2a", 0, 0, 0], ["Se", "8c", 0.176, 0.176, 0.176]], "relaxed_in": "r²SCAN+rVV10", "starting_structure": "a calculated one from the Materials Project"}, "values": {"electron_frohlich_coupling": 2.12, "electron_polaron_binding_meV": 28, "electron_polaron_mass_m_e": 0.91, "hole_frohlich_coupling": 2.53, "hole_polaron_binding_meV": 34, "hole_polaron_mass_m_e": 1.4, "mean_longitudinal_polar_phonon_meV": 13}, "ground_state": {"method": "r²SCAN+rVV10", "program": "dft", "energy_above_hull_meV_per_atom": 0, "magnetic_order": "none"}, "notes_on_the_results": {"notes": ["ε∞ is 7.24 and ε₀ is 17.6, and 1/ε∞ − 1/ε₀, as a mean over directions, is 0.0813. The longitudinal polar modes that screen most lie between 10 and 35 meV. One mean stands for them only roughly.", "Electrons, at N: the conductivity mass is 0.57, and α uses ⟨√m⟩² = 0.62. Summed over the polar modes, α is 2.12, and with a mean phonon of 13 meV the length √(ħ/2mω) is 21.8 Å. The polaron is bound by 28.2 meV, and its mass is 0.91. With the band's anisotropy, the coupling is taken to add to the polaron's mass as α = 2.34 would in a round band. By direction and band, the masses run from about 0.36 to 1.4 or more, so one mass stands for them only roughly. Another valley at H, 0.10 eV further from the gap, is left out.", "Holes, at N: the conductivity mass is 0.76, and α uses ⟨√m⟩² = 0.89. Summed over the polar modes, α is 2.53, and with a mean phonon of 13 meV the length √(ħ/2mω) is 18.2 Å. The polaron is bound by 33.9 meV, and its mass is 1.4. With the band's anisotropy, the coupling is taken to add to the polaron's mass as α = 3.04 would in a round band. By direction and band, the masses run from about 0.38 to 2.2 or more, so one mass stands for them only roughly."]}, "run_times": {"this_property": ["r²SCAN+rVV10 finite-difference Γ-point phonons with their ground state (8 atoms, 4×4×4 k-mesh): 21 s on 16 vCPUs (AMD EPYC).", "r²SCAN DFPT permittivity and Born charges with their ground state (8 atoms, 4×4×4 k-mesh, further k-points of its own for the field's response): 55 s on 4 vCPUs (AMD EPYC).", "r²SCAN+rVV10 single point with band energies, 3 runs (8 atoms, 32 k-points): from 9 s (bands at 2 k-points) to 23 s (bands at 49 k-points) on 4 vCPUs (AMD EPYC), summing to 41 s.", "Together these used 12 vCPU-minutes."]}}